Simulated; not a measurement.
{"material": "amorphous SiO₂/largely crystalline HfO₂ with an oxide layer of 75% Sn and 25% Mg", "family": "dipole layers between amorphous silica and largely crystalline hafnia", "design": {"dopant": "Sn", "codopant": "Mg", "share": 25}, "added_cations_1e14_per_cm2": {"Mg": 1.81, "Sn": 5.44}, "method": "Learned potentials made this structure. NEP89 quenched the two films, and PET-MAD relaxed them, and then, with every mass set to 25 u, melted the middle of the stack at 5000 K, held it at 3200 K for 4.5 ps, cooled it to 1400 K in 9 ps and then to 100 K, and relaxed it. r²SCAN at 500 eV (PAW, Γ point, dipole correction) then relaxed it for up to 12 steps, towards 0.12 eV/Å. Atoms tagged 0 stayed where the potentials put them, and those tagged 2 moved as one body. The undoped stacks' and crystalline oxides' values were calculated beforehand in the DFT code, with the same PAW files. A threshold shift is the vacuum step of a blank, which is the same stack with a layer of HfO₂, less this stack's.", "check_against_measurements": "This method missed its check: for six elements, differences between mean shifts were 0.32 V off, where 0.25 was allowed and predicting no change gives 0.44. That supports a large change's direction, and not its size. The other quantities are unchecked. No measured shift was compared for Sn.", "limits": "There is no silicon channel, gate metal or fixed charge, and the layer was put at the interface by hand. The potentials have no explicit long-range electrostatics. PET-MAD's energies favour large dipoles more than r²SCAN's do, so it probably exaggerates differences between layers. The slab's free faces can set its gap. The melt's height is fixed by an assumed volume for each oxide, which the added thickness mostly repeats.", "note": "This is one small glass. Its step scatters from glass to glass by 0.6 to 1.2 V, depending on the layer, so only the mean of many is a prediction. A state's shares are as the DFT code divides it among the atoms, and another division would give other shares.", "zero_of_the_shifts": "The blank only adds HfO₂ to HfO₂, which should shift nothing, yet its vacuum step lies 0.26 ± 0.05 V from that of the stack with no layer, for an unknown cause. So the zero of these shifts is unsure by about that much, and those from the blank were mostly more negative than the measured ones. This layer's mean shift is negative from the blank and positive from the stack with no layer, so the calculation doesn't show which way it moves a threshold.", "threshold_shift_of_all_cells_V": {"mean": -0.098, "standard_error": 0.077, "cells": 116, "mean_from_the_stack_with_no_layer": 0.179}, "r2SCAN": {"vacuum_step_hafnia_less_silica_eV": -0.046, "slab_gap_eV": 2.574, "highest_filled_state_shares": {"Si": 0.0, "O": 0.93, "Hf": 0.06, "Mg": 0.01, "Sn": 0.0}, "lowest_empty_state_shares": {"Si": 0.14, "O": 0.6, "Hf": 0.01, "Mg": 0.01, "Sn": 0.24}, "threshold_shift_V": -1.462, "largest_force_left_eV_per_angstrom": 0.38, "dopants": {"Mg": {"effective_coordination_number": 4.24, "oxygen_bond_angstrom": 2.045, "share_of_its_oxygens_on_Si": 0.22, "share_of_its_oxygens_on_Hf": 0.78}, "Sn": {"effective_coordination_number": 4.97, "oxygen_bond_angstrom": 2.02, "share_of_its_oxygens_on_Si": 0.48, "share_of_its_oxygens_on_Hf": 0.35}}, "Si_O_Si_bridges": 42, "oxygens_on_one_Si": 11, "O_O_bonds": 0}, "structure_from_the_learned_potentials": {"cell_angstrom": [10.5, 10.5, 29.0], "elements": "Si O O O O O O Si O Si O O Si O Si Si O O O O O O O Si O Si Si Si O Si O O Si O Si O O O Si Si O O O O O O Si Si O O O O O O Si Si O O O O O Si Si O O O O Si O Si O Si O Hf Hf O Hf Hf Hf O O Hf Hf O O Hf Hf O Hf O O O O O O O Hf O Hf Hf O O O Hf O O O O O O Hf O O Hf O O O Hf O O O Hf O O O Hf O Hf O O O O O O O Hf Hf O Hf Hf O O O O O O O O O Mg Sn O O Sn O Mg O Sn Sn Sn Sn O O O O O", "tags": "0001010101010001011001101010100111000001011010011110001100101100101111101222212122212212112121222111122122112211111112222221122111212121122121111111111111111111111111", "positions_angstrom": [[4.192, 7.309, 6.177], [10.113, 2.678, 6.853], [5.676, 0.878, 5.055], [3.928, 2.546, 12.745], [7.445, 2.252, 6.56], [4.308, 8.019, 12.278], [2.158, 2.069, 6.331], [5.694, 8.103, 11.508], [2.629, 6.923, 5.949], [0.938, 2.488, 15.391], [1.363, 6.406, 8.277], [1.66, 6.976, 10.79], [7.486, 5.762, 8.511], [6.693, 7.176, 8.398], [5.198, 10.013, 5.874], [8.722, 0.244, 9.634], [8.448, 8.192, 6.31], [7.672, 5.012, 9.923], [8.028, 5.625, 12.448], [10.499, 6.681, 5.91], [5.989, 3.708, 5.187], [3.69, 3.168, 10.218], [1.412, 9.414, 11.629], [3.377, 1.341, 7.127], [10.308, 0.847, 12.332], [1.363, 6.176, 6.65], [9.306, 1.378, 13.446], [5.959, 2.256, 5.937], [5.835, 1.829, 11.032], [1.162, 3.162, 7.013], [6.44, 9.789, 6.895], [8.553, 7.338, 14.457], [1.077, 7.89, 12.067], [10.293, 10.461, 9.905], [8.837, 1.728, 7.158], [5.156, 6.067, 5.817], [8.263, 9.516, 8.713], [6.666, 4.734, 7.557], [5.213, 7.354, 9.015], [9.2, 6.482, 13.211], [4.788, 8.552, 5.271], [7.962, 2.016, 12.792], [3.937, 6.22, 9.563], [4.737, 2.256, 7.037], [7.821, 0.238, 10.961], [1.644, 3.34, 8.568], [6.424, 5.077, 5.963], [6.876, 1.06, 12.001], [5.994, 0.238, 13.114], [1.3, 4.01, 15.788], [10.264, 5.484, 13.914], [8.926, 6.031, 7.828], [8.643, 1.626, 8.765], [3.774, 10.405, 6.543], [4.774, 2.979, 11.446], [6.913, 5.306, 11.335], [4.245, 7.67, 7.774], [7.83, 5.786, 5.462], [5.264, 8.661, 10.0], [1.404, 4.589, 6.326], [7.962, 1.545, 16.82], [0.724, 0.311, 11.165], [8.938, 6.659, 6.317], [8.978, 0.225, 6.545], [10.18, 2.381, 14.349], [2.813, 1.052, 8.624], [10.004, 7.487, 12.17], [2.453, 2.307, 9.597], [1.695, 1.565, 10.813], [2.398, 6.556, 9.489], [6.05, 6.61, 10.884], [8.029, 9.513, 7.103], [0.484, 6.739, 16.371], [9.525, 1.617, 23.518], [4.277, 9.45, 22.418], [0.778, 8.011, 23.942], [6.026, 1.615, 23.519], [0.966, 3.279, 18.404], [9.525, 6.866, 23.517], [4.16, 9.715, 20.165], [2.527, 8.334, 22.125], [7.775, 9.453, 22.421], [2.526, 6.863, 23.514], [4.257, 4.484, 20.334], [0.772, 5.57, 23.884], [0.776, 4.2, 22.416], [9.462, 5.71, 19.747], [7.771, 5.573, 23.891], [2.457, 0.528, 19.772], [0.762, 9.824, 20.376], [7.777, 2.765, 23.945], [9.638, 4.172, 18.343], [6.026, 3.086, 22.129], [9.155, 7.124, 17.999], [7.777, 8.014, 23.945], [4.275, 8.011, 23.943], [7.774, 4.203, 22.419], [2.597, 4.509, 18.337], [7.723, 8.415, 18.713], [6.172, 0.838, 19.915], [7.828, 9.719, 20.364], [2.526, 3.083, 22.124], [4.274, 2.762, 23.943], [4.226, 8.557, 18.477], [7.771, 0.324, 23.893], [9.514, 0.364, 21.934], [5.827, 2.02, 18.126], [0.285, 1.867, 16.787], [0.778, 2.762, 23.942], [2.521, 0.359, 21.932], [2.492, 5.963, 19.758], [0.667, 6.972, 19.622], [7.575, 9.486, 16.219], [4.24, 3.213, 18.751], [2.675, 1.945, 18.194], [0.622, 1.782, 19.694], [9.428, 9.779, 18.287], [0.776, 9.45, 22.417], [9.524, 8.338, 22.13], [6.021, 0.363, 21.933], [0.772, 0.321, 23.886], [4.276, 4.201, 22.416], [2.522, 5.609, 21.932], [0.539, 9.566, 16.236], [7.731, 4.497, 20.124], [6.026, 6.863, 23.518], [6.02, 5.612, 21.931], [5.981, 5.894, 19.793], [7.96, 1.765, 19.681], [4.227, 6.997, 20.028], [4.276, 0.32, 23.889], [7.892, 4.621, 16.496], [6.027, 8.336, 22.13], [4.318, 1.769, 20.172], [9.513, 5.613, 21.932], [7.622, 3.453, 17.943], [9.561, 0.502, 19.923], [9.525, 3.087, 22.13], [2.526, 1.614, 23.516], [0.755, 8.127, 17.849], [4.275, 5.569, 23.888], [2.654, 7.289, 18.043], [7.777, 7.004, 20.131], [0.809, 4.481, 20.246], [8.852, 0.055, 14.316], [5.747, 4.259, 11.726], [5.824, 4.517, 18.313], [5.998, 7.42, 18.288], [3.171, 9.858, 14.363], [9.021, 6.146, 16.218], [7.281, 8.937, 14.242], [5.63, 8.164, 14.918], [2.217, 9.71, 18.264], [3.827, 7.984, 14.182], [2.255, 1.61, 15.043], [2.412, 0.003, 16.376], [6.271, 9.956, 18.485], [4.102, 1.079, 14.043], [6.088, 0.479, 16.717], [9.389, 0.178, 16.399], [1.471, 5.855, 14.946], [1.81, 7.472, 13.433], [7.043, 8.476, 12.293], [4.339, 9.897, 16.873], [5.299, 1.723, 15.412], [3.381, 6.273, 15.079]]}, "structure_after_r2SCAN": {"cell_angstrom": [10.5, 10.5, 29.0], "elements": "Si O O O O O O Si O Si O O Si O Si Si O O O O O O O Si O Si Si Si O Si O O Si O Si O O O Si Si O O O O O O Si Si O O O O O O Si Si O O O O O Si Si O O O O Si O Si O Si O Hf Hf O Hf Hf Hf O O Hf Hf O O Hf Hf O Hf O O O O O O O Hf O Hf Hf O O O Hf O O O O O O Hf O O Hf O O O Hf O O O Hf O O O Hf O Hf O O O O O O O Hf Hf O Hf Hf O O O O O O O O O Mg Sn O O Sn O Mg O Sn Sn Sn Sn O O O O O", "tags": "0001010101010001011001101010100111000001011010011110001100101100101111101222212122212212112121222111122122112211111112222221122111212121122121111111111111111111111111", "positions_angstrom": [[4.192, 7.309, 6.177], [10.113, 2.678, 6.853], [5.676, 0.878, 5.055], [3.769, 2.713, 12.702], [7.445, 2.252, 6.56], [4.086, 8.005, 12.274], [2.158, 2.069, 6.331], [5.469, 8.166, 11.496], [2.629, 6.923, 5.949], [0.67, 3.082, 15.4], [1.363, 6.406, 8.277], [1.492, 6.998, 10.805], [7.486, 5.762, 8.511], [6.693, 7.176, 8.398], [5.198, 10.013, 5.874], [8.698, 0.26, 9.645], [8.448, 8.192, 6.31], [7.637, 5.113, 9.977], [7.832, 5.892, 12.522], [10.499, 6.681, 5.91], [5.989, 3.708, 5.187], [3.726, 3.178, 10.165], [1.348, 9.472, 11.543], [3.377, 1.341, 7.127], [10.39, 0.975, 12.455], [1.363, 6.176, 6.65], [9.392, 1.806, 13.397], [5.959, 2.256, 5.937], [5.804, 1.891, 11.126], [1.162, 3.162, 7.013], [6.44, 9.789, 6.895], [8.259, 7.828, 14.445], [0.89, 8.0, 12.01], [10.258, 10.567, 9.961], [8.837, 1.728, 7.158], [5.156, 6.067, 5.817], [8.263, 9.516, 8.713], [6.666, 4.734, 7.557], [5.213, 7.354, 9.015], [8.923, 6.866, 13.276], [4.788, 8.552, 5.271], [8.126, 2.33, 12.513], [3.851, 6.269, 9.592], [4.737, 2.256, 7.037], [7.798, 0.296, 10.957], [1.644, 3.34, 8.568], [6.424, 5.077, 5.963], [6.999, 1.247, 12.002], [6.316, 0.515, 13.26], [1.084, 4.564, 15.88], [9.952, 5.96, 14.129], [8.926, 6.031, 7.828], [8.643, 1.626, 8.765], [3.774, 10.405, 6.543], [4.733, 3.05, 11.466], [6.822, 5.432, 11.36], [4.245, 7.67, 7.774], [7.83, 5.786, 5.462], [5.134, 8.702, 9.961], [1.404, 4.589, 6.326], [7.546, 2.187, 16.944], [0.699, 0.417, 11.214], [8.938, 6.659, 6.317], [8.978, 0.225, 6.545], [10.225, 3.004, 14.091], [2.813, 1.052, 8.624], [9.795, 7.713, 12.138], [2.471, 2.322, 9.592], [1.697, 1.628, 10.813], [2.315, 6.571, 9.549], [5.927, 6.692, 10.826], [8.029, 9.513, 7.103], [0.084, 7.338, 16.492], [9.05, 2.385, 23.611], [3.802, 10.218, 22.51], [0.303, 8.779, 24.034], [5.551, 2.383, 23.612], [0.481, 3.998, 18.454], [9.05, 7.634, 23.61], [3.802, 10.496, 20.244], [2.052, 9.102, 22.218], [7.3, 10.221, 22.513], [2.051, 7.631, 23.607], [3.778, 5.247, 20.403], [0.298, 6.339, 23.977], [0.301, 4.968, 22.508], [9.008, 6.42, 19.839], [7.296, 6.341, 23.984], [1.97, 1.254, 19.917], [0.272, 10.592, 20.471], [7.302, 3.533, 24.037], [9.172, 4.876, 18.391], [5.551, 3.854, 22.222], [8.726, 7.797, 18.079], [7.302, 8.782, 24.038], [3.8, 8.78, 24.036], [7.299, 4.971, 22.511], [2.13, 5.189, 18.427], [7.284, 9.096, 18.793], [5.642, 1.496, 19.971], [7.325, 10.443, 20.436], [2.051, 3.851, 22.216], [3.799, 3.53, 24.036], [3.793, 9.257, 18.576], [7.296, 1.092, 23.986], [9.039, 1.132, 22.026], [5.304, 2.664, 18.12], [-0.136, 2.53, 16.727], [0.303, 3.53, 24.035], [2.046, 1.127, 22.025], [2.05, 6.67, 19.854], [0.222, 7.692, 19.751], [7.229, 10.131, 16.172], [3.774, 3.926, 18.829], [2.204, 2.584, 18.241], [0.115, 2.484, 19.695], [8.94, 10.488, 18.381], [0.301, 10.218, 22.509], [9.05, 9.106, 22.222], [5.546, 1.131, 22.026], [0.298, 1.089, 23.979], [3.801, 4.969, 22.509], [2.047, 6.377, 22.024], [0.211, 10.255, 16.49], [7.282, 5.23, 20.214], [5.551, 7.631, 23.61], [5.545, 6.38, 22.024], [5.53, 6.601, 19.885], [7.425, 2.467, 19.754], [3.77, 7.766, 20.109], [3.801, 1.088, 23.981], [7.418, 5.249, 16.544], [5.552, 9.104, 22.222], [3.838, 2.533, 20.262], [9.038, 6.381, 22.025], [7.146, 4.111, 18.007], [9.042, 1.229, 20.012], [9.05, 3.855, 22.222], [2.051, 2.382, 23.609], [0.347, 8.773, 17.942], [3.8, 6.338, 23.98], [2.222, 7.954, 18.13], [7.336, 7.724, 20.225], [0.342, 5.193, 20.308], [8.864, 0.749, 14.472], [5.691, 4.346, 11.732], [5.376, 5.177, 18.431], [5.561, 8.086, 18.376], [2.849, 10.242, 13.949], [8.624, 6.727, 16.316], [6.924, 9.375, 14.24], [5.27, 8.703, 14.976], [1.858, 10.35, 18.494], [3.544, 8.379, 14.146], [1.98, 2.119, 15.212], [1.961, 0.859, 16.805], [5.801, 10.603, 18.501], [3.645, 1.485, 14.22], [5.721, 1.115, 16.735], [9.004, 0.842, 16.48], [1.142, 6.444, 15.127], [1.579, 7.679, 13.423], [6.736, 8.606, 12.336], [3.874, 10.648, 16.828], [5.12, 2.195, 15.21], [3.026, 6.904, 15.359]]}, "run_times": ["melt and quench of 2 cells with the learned potential PET-MAD, 64 runs (166 atoms): 2,126 to 6,181 s each on 4 vCPUs (AMD EPYC, Intel Xeon).", "r²SCAN relaxation, 127 runs (166 atoms): 137 to 1,280 s each on 16 vCPUs (AMD EPYC, Intel Xeon).", "HSE06 single point, 4 runs (166 atoms): 487 to 764 s each on 16 vCPUs (AMD EPYC, Intel Xeon)."]}